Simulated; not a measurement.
{"formula": "Rb3UTe4", "space_group": "P2/c", "property": "orbital make-up of the electronic states", "method": {"name": "r²SCAN+rVV10, with Löwdin's projections of the states", "program": "our DFT code", "known_error": "In our tests on 61 crystals, our DFT code and VASP agreed within 0.05 eV on a centre and 1 point on a share nine times in ten, but another choice of orbitals often changes a share by 10 to 60% of itself, and typically moves a centre by 0.1 eV, or by 0.3 for an early metal's d and 0.7 for a metal's p."}, "notes": ["Our DFT code projects the states on free atoms' orbitals, made orthogonal by Löwdin's method, and our own script averages over energy, so counts and shares are approximate.", "A shell's centre is the mean energy of the middle 80% of its filled states, over all its element's atoms, and its marks are the means around their 10% and 90% points. Its count includes its share of the bonds, so a formally empty shell has one too.", "Energies are from the valence-band top, and states are counted down to −12 eV, or −17 for Rb 4p, U 6d, Te 5s and Te 5p. A shell may have gaps between its marks, so its centre is a mean and needn't be a level. Weight in a distant band can pull a mark far out, and the centre too.", "In reality the 5f states of U are much changed by spin–orbit coupling and by correlation, which are left out, so their figures are only a rough guide.", "The shares of the highest filled and the lowest empty state are means over any states that are degenerate with them. Those within 0.3 eV can differ, since a flatter band nearby can outweigh that state.", "The rest of the states lies in shells that aren't named, such as most elements' outer s, or in no orbital, as between the atoms. Most metals' empty p shells aren't projected on, so their neighbours' counts and shares take in part of that weight.", "The d shell of U is wide enough to take in part of the neighbours' states, so its weight in the filled states can be too high.", "These states are calculated without spin–orbit coupling, which would split Rb 4p and Te 5p.", "The remaining notes are on the crystal's structure and ground state.", "A partly filled 5f shell has several states in r²SCAN, and a calculation can end in one that is up to 0.1 eV per atom above the lowest, with another gap and another ranking of the magnetic orders.", "The ground state's moments on uranium are the spins alone, without the orbital moments that spin–orbit coupling brings. The real moments on uranium, and their order, may be quite different, or they may vanish.", "With moments on an open 5f shell, the gap in r²SCAN+rVV10 was typically one to two thirds of HSE06's in our tests, both without spin–orbit coupling, which may narrow them.", "r²SCAN+rVV10 can choose the wrong magnetic order, or give one to a crystal that really has none."], "caution": "The crystal's structure or ground state is in some doubt; see the notes after the results.", "values": {"filled_shells": {"Rb 4p": {"electrons_per_atom": 6.0, "centre_eV": -10.7, "lower_mark_eV": -11.1, "upper_mark_eV": -10.1}, "U 6d": {"electrons_per_atom": 2.6, "centre_eV": null, "lower_mark_eV": null, "upper_mark_eV": -0.9}, "U 5f": {"electrons_per_atom": 2.9, "centre_eV": -0.54, "lower_mark_eV": -1.1, "upper_mark_eV": -0.3}, "Te 5s": {"electrons_per_atom": 1.7, "centre_eV": -9.53, "lower_mark_eV": -10.5, "upper_mark_eV": -9.1}, "Te 5p": {"electrons_per_atom": 4.7, "centre_eV": -1.08, "lower_mark_eV": -2.2, "upper_mark_eV": -0.2}}, "shares_within_0.3_eV_of_the_valence_band_top_percent": {"Te 5p": 86, "U 5f": 10, "U 6d": 1, "the rest": 3}, "shares_within_0.3_eV_of_the_conduction_band_bottom_percent": {"U 5f": 67, "Te 5p": 27, "U 6d": 2, "Te 5s": 1, "the rest": 3}, "shares_of_the_highest_filled_state_percent": {"Te 5p": 84, "U 5f": 12, "U 6d": 1, "the rest": 3}, "shares_of_the_lowest_empty_state_percent": {"U 5f": 75, "Te 5p": 17, "U 6d": 3, "Te 5s": 1, "the rest": 3}}, "structure": {"cell": {"a": 8.9, "b": 9.986, "c": 8.038, "beta": 109.46}, "sites": [["Rb", "2e", 0, 0.1096, 0.25], ["Rb", "2e", 0, 0.6064, 0.25], ["Rb", "2f", 0.5, 0.3891, 0.25], ["U", "2f", 0.5, 0.8806, 0.25], ["Te", "4g", 0.2789, 0.3235, 0.5411], ["Te", "4g", 0.3097, 0.1019, 0.002]], "relaxed_in": "r²SCAN+rVV10", "starting_structure": "a calculated one from the Alexandria database"}, "ground_state": {"method": "r²SCAN+rVV10", "program": "our DFT code", "energy_above_hull_meV_per_atom": 31, "magnetic_order": "antiferromagnetic"}, "notes_on_the_results": {"notes": ["Part of U 6d lies far down, among the s bands, which pull its lower mark down to −9.6 eV, and can pull its centre too, which comes out at −2.59 eV, so neither is given as a value.", "The highest energy at which Rb 4p holds most of the states is −10.30 eV, and the next band begins 0.05 eV above that.", "The remaining notes are on the crystal's structure and ground state.", "The ground state's band edges weren't searched for again with spin–orbit coupling, so its gap with that may be too wide."]}, "run_times": {"this_property": ["Our DFT code, r²SCAN+rVV10 single point with density of states (32 atoms, 36 k-points, 168-point k-mesh for the density of states, spin-polarised): 9.8 min on 16 vCPUs (Intel Xeon)."]}}